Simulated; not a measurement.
{"formula": "GaSb", "space_group": "F-43m", "property": "point defect", "of": {"defect": "interstitial Co"}, "method": {"name": "r²SCAN+rVV10 supercell at one k-point, searched from several starting structures in PBEsol, corrected for its size, and set against HSE06's band edges, with the energies of the states that are stable or nearly so from a larger supercell of 128 atoms", "program": "VASP 6.6.1, with our DFT code for the band edges and the permittivity, and pydefect 0.10.1 for the correction", "known_error": "Twenty-nine levels of Ti to Cu, nearly all in tetrahedral semiconductors, were 0.2 eV from measured ones on average, but both in gaps of over 3.5 eV were 0.8 too high; formation energies were 0.5 eV off for Schottky and Frenkel pairs, nearly all in halides, and a like calculation of neutral oxygen vacancies was 0.8 eV off; those tests had no larger supercell. This method failed a later check on impurities in Ge, which was that check's only host with a gap under 1 eV. It missed 7 of 21 measured levels, and we allowed at most a fifth. With each missed one put at a band edge, it was off by 24% of the gap on average, and a guess of mid-gap by 23%. That leaves out 9 more, which it hadn't settled or hadn't been run for."}, "notes": ["Charges from +3 to −3 were calculated, in a supercell of 54 atoms whose images lie 12.9 Å apart. There, at one mean-value k-point, away from Γ, VASP relaxed 40 defect structures with PBEsol, and then, with r²SCAN+rVV10, the best at each charge that the defect held. A relaxation stops, often at its first step in the second functional, once it is predicted to gain under 4 meV more in the first or 8 meV in the second, and that gain is counted. One that runs out of steps may have up to 50 meV left. The size correction (after Kumagai and Oba) uses a static permittivity of 16.2. Across a direct gap of only 0.52 eV that permittivity may be too large, and so the correction too small.", "Only its likeliest places were calculated, so a lower one may have been missed. Only the nearest neighbours are listed, so longer bonds may be left out.", "The remaining notes are on the crystal's structure and ground state.", "Without spin–orbit coupling, a narrow gap in r²SCAN+rVV10 of a compound of Sb, Te, Hg or Tl can be too wide as well as too narrow.", "With spin–orbit coupling a gap in r²SCAN+rVV10 is usually too narrow, so it needn't be nearer the real one than the gap without."], "caution": "Some of these results are doubtful; see the notes after them.", "structure": {"cell": {"a": 6.104}, "sites": [["Ga", "4a", 0, 0, 0], ["Sb", "4c", 0.25, 0.25, 0.25]], "relaxed_in": "r²SCAN+rVV10", "starting_structure": "a calculated one from the Materials Project"}, "values": {"host_band_gap_eV": 0.87, "stable_charges": [1, 0], "further_charges_may_be_stable": true, "transition_levels": [{"charges": "+1/0", "above_valence_band_eV": null, "below_conduction_band_eV": null}], "formation_energy_with_fermi_level_at_valence_band_top_eV": {"+1": 1.89, "0": null, "-1": 3.78}, "formation_energy_with_fermi_level_in_mid_gap_eV": 2.32, "growth_for_these_energies": {"favours_the_defect": "most", "chemical_potentials_from_elements_at_0_K_eV": {"Co": -0.16}, "in_equilibrium_with": ["solid CoGa from the Materials Project", "solid CoSb₃ from the Materials Project"]}, "unpaired_electrons": {"+1": 2}}, "ground_state": {"method": "r²SCAN+rVV10", "program": "our DFT code", "energy_above_hull_meV_per_atom": 0, "magnetic_order": "none"}, "notes_on_the_results": {"notes": ["Aligned by the mean electrostatic potential, HSE06's valence-band top lies 0.14 eV below r²SCAN+rVV10's, and its conduction-band bottom 0.23 eV above r²SCAN+rVV10's, whose gap is 0.50 eV with the supercell's settings. These values leave out spin–orbit coupling, which narrows the ground state's gap by 0.22 eV. Unless it is said below, a deep level stays put while those edges move, so its depth changes by that edge's shift.", "With r²SCAN+rVV10, VASP also relaxed the states that are stable or nearly so in a larger supercell, of 128 atoms whose images lie 17.3 Å apart, and corrected them likewise. That changed their energies by +0.05 eV at +1, +0.13 eV at 0 and +0.21 eV at −1. The results include those changes, while the structures and any other state's energy are the first cell's. Counting from the valence-band top, the first cell alone gave (+1/−1) unsettled at 0.87 eV.", "The level (+1/0) isn't given: a further electron may well be held like the one before it, but this method can't show how deeply. It isn't known whether the defect can turn negative.", "At a charge of +1, with two unpaired electrons and 89% of the atoms' spin on one Co, it has 3 Ga at 2.50 to 2.58 Å and 3 Sb at 2.59 to 2.64 Å.", "At a charge of −1 it or the atoms near it can rearrange, but the best such structure that was found misses being stable by 0.15 eV where it comes nearest: it has 3 Ga at 2.47 Å and 4 Sb at 2.57 to 2.67 Å.", "From its element at 0 K, whatever else that would form, it costs 0.16 eV less.", "Where Co has a partly filled d or f shell, its levels are less sure, since r²SCAN misplaces such a shell. At a charge of +3 a state with two unpaired electrons lay lowest in PBEsol, but had some of its charge in a band. So the one that was kept, with four unpaired electrons, may be an excited state, and that charge more stable than it seems.", "These further numbers aren't settled. By r²SCAN+rVV10's own states, at +3, +2, +1, 0, −1, −2 and −3, (+1/0) lies 0.14 eV inside the conduction band.", "These numbers aren't settled, and are only for information. With the Fermi level at the valence-band top, the formation energy came out at 2.76 eV or less at a charge of 0. A bound isn't a run's energy, but that of the next charge with a weakly bound carrier added.", "With the Fermi level at the valence-band top, the formation energy is 3.09 eV at a charge of +3, 4.87 eV at −2 and 6.04 eV at −3. By these runs those charges are never stable, and in a larger cell the defect may not keep them.", "This defect has settled charges or levels only in r²SCAN+rVV10, so no other functional confirms them."]}, "run_times": {"this_property": ["Our DFT code, r²SCAN single point, 2 runs (2 atoms): 3 s (6×6×6 k-mesh) and 4 s (9×9×9 k-mesh) on 4 vCPUs (AMD EPYC).", "Our DFT code, r²SCAN single point with band energies, 3 runs (2 atoms, 7×7×7 k-mesh): from 3 s (bands at 9 k-points) to 5 s (bands at 83 k-points) on 4 vCPUs (AMD EPYC), summing to 12 s.", "Our DFT code, HSE06 single point with band energies (2 atoms, 7×7×7 k-mesh, bands at 3 k-points): 19 s on 16 vCPUs (AMD EPYC).", "Our DFT code, r²SCAN DFPT Γ-point phonons, permittivity and Born charges with their ground state (2 atoms, 9×9×9 k-mesh, further k-points of its own for the field's response): 13 s on 4 vCPUs (AMD EPYC).", "pydefect, finite-size charge corrections, 47 runs: 1 to 3 s each on 4 vCPUs, summing to 1.7 min.", "Its runs, timed or not, include those on the perfect crystal, and any on an element, but not those behind its hull of competing phases."]}}